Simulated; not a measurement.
{"formula": "Ti2GeC", "space_group": "P6_3/mmc", "property": "the elastic constants, and the bulk, shear and Young's moduli", "method": {"name": "small strains, starting from the crystal as relaxed in BEEF-vdW", "program": "VASP 6.6.1", "run_in": "BEEF-vdW", "as_run": ["VASP strained the relaxed crystal, in BEEF-vdW."], "in_general": "The cell is strained slightly along each independent direction, its atoms are relaxed, and the elastic constants are read from the stresses, in the ground state's own method and magnetic order. The moduli are Hill's means for a dense polycrystal at 0 K. They say how a perfect crystal gives at first, and nothing of when it yields or breaks. Our DFT code, VASP or ABINIT gives the forces and stresses, and our own scripts fit the constants to them. Outside our DFT code they also relax the atoms, and they correct VASP's stress for its cutoff."}, "notes": ["VASP strained the relaxed crystal, in BEEF-vdW."], "structure": {"cell": {"a": 3.091, "c": 12.999}, "sites": [["Ti", "4f", "1/3", "2/3", 0.589], ["Ge", "2c", "1/3", "2/3", 0.25], ["C", "2a", 0, 0, 0]], "relaxed_in": "BEEF-vdW", "starting_structure": "a calculated one from the Materials Project"}, "values": {"bulk_modulus_in_GPa": 154, "shear_modulus_in_GPa": 107, "Young's_modulus_in_GPa": 260}, "notes_on_the_results": {"notes": ["Elastic constants in GPa (atoms relaxed under strains of about 2%, x along a and y in the plane of a and b): C₁₁ = 282, C₁₂ = 74.4, C₁₃ = 95.6, C₃₃ = 290, C₄₄ = 119.", "A polycrystal, by Hill's mean: bulk modulus 154 GPa, shear modulus 107 GPa, Young's modulus 260 GPa, Poisson's ratio 0.22."]}, "run_times": {"this_calculation": ["The learned potential PET-OMat, finite-difference Hessian to precondition DFT's relaxation, 4 runs (8 atoms): 11 to 12 s each on 4 vCPUs (AMD EPYC), summing to 45 s.", "VASP, BEEF-vdW relaxation in a fixed cell for the elastic constants, 4 runs (8 atoms, 2,904 k-points, 3 steps): 11 to 59 min each on 16 vCPUs (AMD EPYC), summing to 2.4 h.", "Together these used 38 vCPU-hours."]}}